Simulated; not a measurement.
{"formula": "Sr2Pd", "space_group": "Pnma", "property": "electric field gradients and quadrupole couplings", "method": {"name": "r²SCAN", "program": "our DFT code", "known_error": "In our tests on 74 crystals, 83 quadrupole couplings of various elements lay typically 10% from the measured ones, and within 25% four times in five, though small ones can be far off."}, "notes": ["The gradients are for atoms at rest. Vzz is the tensor's principal value of largest size. A coupling is the size of eQVzz/h, for the isotope's tabulated quadrupole moment Q (Stone, IAEA, INDC(NDS)-0833, 2021). A site's number counts its element's sites in the structure's order.", "The gradient at Pd is what is left of large parts that cancel. In our repeats of gradients over 0.3 × 10²¹ V/m² that passed our other checks, our DFT code's and VASP's sizes differed by over a quarter at 3 of 36 sites of Pd and 12 of 55 of Pt."], "caution": "Some of these results are doubtful; see the notes after them.", "structure": {"cell": {"a": 8.353, "b": 4.784, "c": 9.822}, "sites": [["Sr", "4c", 0.0189, 0.25, 0.1673], ["Sr", "4c", 0.1487, 0.25, 0.5689], ["Pd", "4c", 0.2606, 0.25, 0.8811]], "relaxed_in": "r²SCAN", "starting_structure": "a calculated one from the Materials Project"}, "values": {"sites": {"Sr1": {"Vzz_1e21_V_per_m2": 2.48, "asymmetry": 0.08, "isotope": "87Sr", "quadrupole_coupling_size_MHz": 18.3, "highest_NQR_line_MHz": 3.04}, "Sr2": {"Vzz_1e21_V_per_m2": -2.21, "asymmetry": 0.78, "isotope": "87Sr", "quadrupole_coupling_size_MHz": 16.3, "highest_NQR_line_MHz": 2.58}, "Pd": {"Vzz_1e21_V_per_m2": -4.33, "asymmetry": 0.01, "Vzz_axis": "at 81° to its shortest bond (to Sr)", "isotope": "105Pd", "quadrupole_coupling_size_MHz": 69.0, "highest_NQR_line_MHz": 20.7}}}, "ground_state": {"method": "r²SCAN", "program": "our DFT code", "energy_above_hull_meV_per_atom": 51, "magnetic_order": "none"}, "notes_on_the_results": {"notes": ["Among the atoms of Pd, Vzz lies along 2 different directions.", "By Löwdin's projections, Pd's d orbitals hold 9.46 electrons, and dxy + dx²−y² − (dxz + dyz)/2 − dz² is −0.01, with z along the axis of Vzz. These counts move charge from anions to cations, so they compare only between sites with like neighbours, and to about 0.03 electron. A positive imbalance makes Vzz more positive, but uneven p orbitals, which aren't counted, often outweigh it.", "At Sr1 and Sr2, a coarser mesh of k-points may change the gradient by up to a quarter, or by 0.04 × 10²¹ V/m² where it is small.", "The remaining notes are on the crystal's structure and ground state.", "Another structure of this formula, one from Alexandria in space group C2/m, lies 39 meV per atom below the crystal."]}, "run_times": {"this_property": ["Our DFT code, r²SCAN single point with electric field gradients, 2 runs (12 atoms): 10 s (240 k-points) and 13 s (480 k-points) on 16 vCPUs (AMD EPYC).", "Our DFT code, r²SCAN single point (12 atoms, 240 k-points): 14 s on 16 vCPUs (AMD EPYC).", "Together these used 9.9 vCPU-minutes."]}}